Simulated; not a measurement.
{"formula": "TiVB", "space_group": "Cmcm", "property": "relaxed structure and formation energy", "method": {"name": "r²SCAN", "program": "dft", "known_error": "On magnetic metals in our tests, it missed measured formation enthalpies by 0.08 eV per atom and volumes by 2% on average. Its competing phases and elements may have used any of our builds. Put on one zero, their energies agreed within 0.13 meV per atom in nine of ten, but about one magnetic run in fifty ended in another state."}, "notes": ["A learned potential took the relaxation's first steps, and DFT finished it. No distortion of lower symmetry was looked for, except any that an order of spins or orbitals brings, so the crystal may be unstable against one.", "The hull is built from a list of measured and predicted phases of these elements, in the same method. Most of those were relaxed by a learned potential and then loosely by DFT, which in a few left the potential's cell as it was.", "In our tests the cohesive energies of 22 transition metals missed by 0.4 eV per atom on average, and a compound carries its elements' errors in proportion.", "The states at the Fermi level are averaged over about 0.1 eV.", "The formation energy is relative to ω-Ti (lower in r²SCAN than its usual form), bcc V and α-rhombohedral B.", "Our list of phases has no other structure of this formula, so none was compared.", "r²SCAN can give a metal moments that are too large, or that the real one lacks, and can choose the wrong order."], "structure": {"cell": {"a": 3.215, "b": 14.563, "c": 3.044}, "sites": [["Ti", "4c", 0, 0.086, 0.25], ["V", "4c", 0, 0.2984, 0.25], ["B", "4c", 0, 0.4676, 0.25]], "relaxed_in": "r²SCAN", "before_relaxation": {"source": "a calculated one from the Alexandria database", "space_group": "Cmcm", "cell": {"a": 3.192, "b": 14.407, "c": 3.039}, "sites": [["Ti", "4c", 0, 0.0876, 0.25], ["V", "4c", 0, 0.293, 0.25], ["B", "4c", 0, 0.4679, 0.25]]}}, "values": {"formation_energy_eV_per_atom": -0.578, "energy_above_hull_meV_per_atom": 63, "cohesive_energy_eV_per_atom": 5.76, "band_gap_eV": 0.0, "states_at_fermi_level_per_eV_per_atom": 0.75, "unenhanced_sommerfeld_coefficient_mJ_per_K2_per_mol_of_atoms": 1.77, "density_g_per_cm3": 5.11, "volume_Å3_per_atom": 11.88, "magnetic_order": "antiferromagnetic", "kind_of_order_is_decided_in_this_method": true, "net_moment_μB_per_formula_unit": 0.0, "dimensions_of_bonding": 3, "is_polar": false, "nearest_neighbours_Å": {"B–B": 1.79, "Ti–B": 2.35, "V–B": 2.46}, "neighbours": {"Ti": "6 B (4 at 2.35 and 2 at 2.36 Å), 5 V (4 at 2.78 and 1 at 3.09 Å) and 6 Ti (2 at 2.93, 2 at 3.04 and 2 at 3.21 Å)", "V": "1 B at 2.46 Å, 8 V (4 at 2.62, 2 at 3.04 and 2 at 3.21 Å) and 5 Ti (4 at 2.78 and 1 at 3.09 Å)", "B": "2 B at 1.79 Å (116° apart), 6 Ti (4 at 2.35 and 2 at 2.36 Å) and 1 V at 2.46 Å"}, "lowest_mixture_of_other_formulas": [{"formula": "V3B2", "space_group": "P4/mbm", "share_of_atoms": 0.556, "formation_energy_eV_per_atom": -0.796, "structure_is_from": "the Materials Project"}, {"formula": "TiB", "space_group": "Pnma", "share_of_atoms": 0.222, "formation_energy_eV_per_atom": -0.893, "structure_is_from": "the Materials Project"}, {"formula": "Ti", "share_of_atoms": 0.222}], "energy_above_that_mixture_meV_per_atom": 63}, "run_times": {"relaxation_and_ground_state": ["The learned potential PET-OMat, first guess at the structure, which DFT may not use (6 atoms): 9 s on 4 vCPUs (AMD EPYC).", "r²SCAN single point, 12 runs: from 7 s (6 atoms, 480 k-points, light settings) to 22 s (12 atoms, 240 k-points, spin-polarised, light settings) on 4 vCPUs, summing to 2.5 min.", "r²SCAN single point, 7 runs (12 atoms): from 8 s (240 k-points, light settings) to 27 s (660 k-points, spin-polarised) on 16 vCPUs (AMD EPYC), summing to 1.7 min.", "r²SCAN relaxation, 6 runs: from 10 s (6 atoms, 1,404 k-points, 5 steps) to 42 s (12 atoms, 288 k-points, spin-polarised, 9 steps) on 16 vCPUs, summing to 1.8 min.", "r²SCAN single point, 2 runs (6 atoms, 480 k-points, spin-polarised, light settings): 2.8 to 3.1 min each on 4 vCPUs (AMD EPYC).", "r²SCAN single point with band energies, 2 runs (12 atoms, 660 k-points, spin-polarised): 39 s (bands at 406 k-points) and 44 s (bands at 405 k-points) on 16 vCPUs (AMD EPYC).", "Together these used 1.9 vCPU-hours."]}}